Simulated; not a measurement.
{"what": "The passage of one Ti atom through monolayer 1H-WS₂ with one S vacancy in the upper face.", "series": ["Metals through monolayer 1H-WS₂ with one S vacancy in the upper face (the metal changes)", "Ti through openings in monolayer 1H-WS₂ (the opening changes)", "Ti through sheets with one chalcogen vacancy in the upper face (the sheet changes)"], "method": "Plane-wave PAW DFT in our DFT code, with a smooth cutoff about 360 eV, Gaussian smearing of 0.01 eV, a dipole correction and a search for lower electronic states at each minimum and top. Structures, and every value that names no other method, are from r²SCAN+rVV10 on Γ alone, at its own lattice constant. The values of HSE06+rVV10, rev-vdW-DF2, RPBE are single points at those structures, and not their own minima or saddles. HSE06's rVV10 has our DFT code's own fitted damping. RPBE has no dispersion. Each value under energies includes the change that r²SCAN+rVV10 gave on a Γ-centred 3×3 k-mesh. The periodic cell is neutral, with one guest, and the sheet free-standing, with no substrate, metal film or field. Energies are static, with no zero-point or thermal terms, and with collinear spin and no spin–orbit coupling.", "search": "The learned potential PET-MAD-S 1.6 proposed the structures: it dropped the atom on up to ten spots of each face (or of one, where they're alike) and put it at 16 random places in the sheet, all within 2.4 Å of the defect's middle, and relaxed 14 ways through, of which 3 had their minima relaxed in DFT. The minima and tops given here were then relaxed in r²SCAN+rVV10, with every atom free and the cell fixed, the tops by a climbing elastic band. The atom was also dropped into the widest channel in r²SCAN+rVV10 itself. The path is the lowest over all those hops, which may be joined through copies by symmetry. Hops that looked far lower than the highest weren't climbed. No path was tried on which the atom stays behind in place of one of the sheet's, so a lower route may exist. The landings and the path were chosen on the coarser k-mesh. In choosing the deepest minimum, one more within 0.15 eV of the lowest was also compared on the finer one.", "lab_check": "The barriers are unchecked, as we found no measured one for a metal's passage through a known opening. Against related measurements, mostly on supported sheets or bulk crystals, r²SCAN+rVV10 missed two of our marks. Taking a top under the free atom's energy plus 0.3 eV as passable, it gave 4 of 5 reported outcomes (3 of them inferred with DFT's help), but not the only one that was blocked, Au at bilayer silica. For K on graphene it gave a binding 46% (0.46 eV) stronger, and a height just over 7% lower, than those on graphite, against marks of 25% and 7%. It met our marks on 6 bond lengths in graphene's holes (1.2% off on average; 4 are EXAFS fits of N-doped carbon powders) and on adatoms' sites and magnetism (5 of 6 right, but not Co's site).", "known_errors": "The search can miss a lower path or minimum. A second one, with other random starts and twice the effort, moved 5 of 58 random cases' barriers by over 0.1 eV: one down by 0.4 eV (53%), and four up by 8 to 14%. Another learned potential led DFT to a barrier over 0.1 eV lower in 2 of 27 (by 4 to 5%), and to such a deeper minimum in 1 of 28 (by 7% of its binding). Cells about twice as large moved 10 barriers by 0.05 eV on average (1.5% of their mean, but 45% of the smallest), and their binding energies by up to 7%, though the cases that depend most on the k-mesh weren't among them. In 4 cases VASP, on the same structures, differed by up to 0.02 eV in the barrier (at most 8%) and up to 0.13 eV in the binding energy (29% of that one).", "definitions": "A minimum counts if the guest has pulled none of the sheet's atoms from its place and lies within 3.2 Å of the defect's axis, or else only where no other was found. A landing is the lowest such one that an atom dropped from that side relaxed into, which can lie within the sheet, or at which the proposed paths stopped at over 2.1 Å from the middle on that side, if the way from there has the same top. A barrier is the path's top over that landing, so it leaves out the energy to get away again afterwards. The binding energy is the free atom's and the empty sheet's, less that of the deepest minimum that counts, which needn't lie on the path. A height is over the sheet's middle plane, as that lies about the atom. The solid metal is hcp Ti.", "empty_sheet": {"cell": "W27S53", "unstrained_lattice_constant_A": 3.17, "faces_are_alike": false, "widest_straight_channel_radius_to_the_nuclei_A": 1.76, "cell_moment_muB": {"r²SCAN+rVV10": 0.0, "HSE06+rVV10": 0.0, "rev-vdW-DF2": 0.0, "RPBE": 0.0}, "highest_filled_and_lowest_empty_level_from_the_upper_vacuum_eV": {"r²SCAN+rVV10": [-5.93, -4.42], "HSE06+rVV10": [-6.2, -4.24]}, "about": "This is the lowest form that was found from starts near the plain cut. One whose atoms have hopped to other sites could be lower.", "largest_move_as_the_opening_relaxed_A": 0.14}, "free_atom_moment_muB": {"r²SCAN+rVV10": 4.0, "HSE06+rVV10": 2.0, "rev-vdW-DF2": 3.47, "RPBE": 3.67}, "energies": {"barrier_from_above_eV": {"r²SCAN+rVV10": 4.94, "HSE06+rVV10": 5.2, "rev-vdW-DF2": 4.7, "RPBE": 4.86}, "barrier_from_below_eV": {"r²SCAN+rVV10": 2.59, "HSE06+rVV10": 2.88, "rev-vdW-DF2": 2.16, "RPBE": 2.46}, "binding_energy_eV": {"r²SCAN+rVV10": 4.84, "HSE06+rVV10": 4.75, "rev-vdW-DF2": 5.21, "RPBE": 4.42}, "top_over_the_free_atom_eV": {"r²SCAN+rVV10": 0.11, "HSE06+rVV10": 0.45, "rev-vdW-DF2": -0.51, "RPBE": 0.44}, "deepest_minimum_over_the_solid_metal_eV": {"r²SCAN+rVV10": 0.04}, "top_over_the_solid_metal_eV": {"r²SCAN+rVV10": 4.98}, "deepest_minimum_over_an_adatom_on_the_perfect_sheet_eV": {"r²SCAN+rVV10": -2.96, "HSE06+rVV10": -3.1, "rev-vdW-DF2": -3.04, "RPBE": -2.88}, "top_over_an_adatom_on_the_perfect_sheet_eV": {"r²SCAN+rVV10": 1.98, "HSE06+rVV10": 2.1, "rev-vdW-DF2": 1.65, "RPBE": 1.98}}, "agreement": {"barrier_from_above": "The 4 functionals span 0.50 eV (10% of r²SCAN+rVV10's value), and agree on the sign.", "binding_energy": "The 4 functionals span 0.79 eV (16% of r²SCAN+rVV10's value), and agree on the sign.", "top_over_the_free_atom": "The 4 functionals span 0.96 eV (873% of r²SCAN+rVV10's value), and differ in sign."}, "rates": {"about": "log₁₀ of the passages a second of an atom at the upper landing, by Arrhenius's law with an assumed, and not calculated, attempt frequency of 10¹³ per second. It leaves out getting away on the far side, and the atom's leaving by easier ways.", "at_100_C": {"r²SCAN+rVV10": -53.7, "HSE06+rVV10": -57.2, "rev-vdW-DF2": -50.5, "RPBE": -52.6, "spread_in_decades": 6.8}, "at_400_C": {"r²SCAN+rVV10": -24.0, "HSE06+rVV10": -25.9, "rev-vdW-DF2": -22.2, "RPBE": -23.4, "spread_in_decades": 3.7}}, "landing_from_above": {"height_A": 1.92, "nearest_neighbours_A": {"W": [2.62, 2.62, 2.63]}, "guest_hirshfeld_moment_muB": 0.0, "guest_bader_charge_e": 1.16, "largest_move_of_a_sheet_atom_A": 0.08, "cell_moment_muB": {"r²SCAN+rVV10": 0.0, "HSE06+rVV10": 0.0, "rev-vdW-DF2": 0.0, "RPBE": 0.0}, "highest_filled_and_lowest_empty_level_from_the_upper_vacuum_eV": {"r²SCAN+rVV10": [-5.4, -3.85], "HSE06+rVV10": [-5.7, -3.55]}}, "landing_from_below": {"height_A": -3.03, "nearest_neighbours_A": {"S": [2.34, 2.35, 2.4], "W": [3.06]}, "guest_hirshfeld_moment_muB": 1.88, "guest_bader_charge_e": 1.27, "largest_move_of_a_sheet_atom_A": 0.13, "cell_moment_muB": {"r²SCAN+rVV10": 2.0, "HSE06+rVV10": 2.0, "rev-vdW-DF2": 2.0, "RPBE": 2.0}, "highest_filled_and_lowest_empty_level_from_the_upper_vacuum_eV": {"r²SCAN+rVV10": [-4.86, -4.43], "HSE06+rVV10": [-5.02, -4.27]}}, "top_of_the_path": {"height_A": 0.57, "nearest_neighbours_A": {"W": [2.41, 2.42, 2.76, 2.92], "S": [2.42, 2.53, 2.55, 2.69]}, "guest_hirshfeld_moment_muB": 0.0, "guest_bader_charge_e": 1.19, "sheet_bonds_opened": ["S–W from 2.38 to 3.54 Å", "S–W from 2.43 to 3.61 Å"], "largest_move_of_a_sheet_atom_A": 1.31, "cell_moment_muB": {"r²SCAN+rVV10": 0.0, "HSE06+rVV10": 0.0, "rev-vdW-DF2": 0.0, "RPBE": 0.0}, "highest_filled_and_lowest_empty_level_from_the_upper_vacuum_eV": {"r²SCAN+rVV10": [-5.36, -4.74], "HSE06+rVV10": [-5.67, -4.6]}, "energy_of_bending_the_sheet_alone_eV": 6.18}, "path": {"about": "From above to below, in r²SCAN+rVV10, without the finer mesh. Energies count from the landing from above, and the images' include the smearing's entropy.", "steps": [{"minimum_eV": 0.0, "height_A": 1.92, "nearest_neighbours_A": {"W": [2.62, 2.62, 2.63]}}, {"hop": "climbed", "top_eV": 4.88, "images_height_A": [1.92, 1.74, 1.17, 0.57, 0.34, -0.07, -0.52, -0.33, -0.17], "images_eV": [0.0, 0.65, 4.02, 4.88, 4.6, 4.3, 3.66, 3.14, 2.76], "images_cell_moment_muB": [0, 0, 0, 0, 0, 0, 0, 0, 0]}, {"minimum_eV": 2.76, "height_A": -0.17, "nearest_neighbours_A": {"S": [2.35, 2.37, 2.37, 2.58], "W": [2.68, 3.02, 3.05, 3.08, 3.17, 3.27, 3.29]}}, {"hop": "climbed", "top_eV": 4.86, "images_height_A": [-0.17, -0.4, -0.31, -0.62, -1.12, -1.65, -2.18, -2.69, -3.03], "images_eV": [2.76, 3.04, 3.46, 3.69, 4.3, 4.86, 3.78, 3.3, 2.34], "images_cell_moment_muB": [0.0, 0.0, 0.0, 0.0, 0.0, 0.0, 2.0, 2.0, 2.0]}, {"minimum_eV": 2.34, "height_A": -3.03, "nearest_neighbours_A": {"S": [2.34, 2.35, 2.4], "W": [3.06]}}], "crosses_this_far_from_the_axis_A": 1.3, "higher_paths_tops_eV": [5.56, 5.56]}, "structures": {"about": "Cartesian positions in Å, from r²SCAN+rVV10, of the guest and of 24 of the sheet's atoms about its way.", "cell": [[14.265, 8.236, 0.0], [-14.265, 8.236, 0.0], [0.0, 0.0, 17.0]], "empty": ["W 3.14 -1.81 -0.03", "W 1.51 0.87 -0.09", "S 3.07 0.00 1.52", "S 3.16 0.02 -1.60", "W 4.73 0.92 0.00", "W -1.51 0.87 -0.09", "S 0.00 0.00 -1.70", "W -3.16 3.64 0.00", "S -1.54 2.66 1.52", "S -1.60 2.73 -1.60", "W 0.00 3.63 -0.03", "S 1.54 2.66 1.52", "S 1.60 2.73 -1.60", "S 0.00 5.45 1.56", "W 3.16 3.64 0.00", "W -3.14 -1.81 -0.03", "S -1.54 -2.66 1.52", "S -1.56 -2.75 -1.60", "W 0.00 -1.75 -0.09", "S 1.54 -2.66 1.52", "S 1.56 -2.75 -1.60", "W -4.73 0.92 0.01", "S -3.07 0.00 1.52", "S -3.16 0.02 -1.60"], "landing_from_above": ["Ti -0.01 0.02 1.76", "W 3.17 -1.83 -0.05", "W 1.55 0.90 -0.15", "S 3.05 -0.01 1.51", "S 3.22 -0.03 -1.63", "W 4.73 0.91 0.00", "W -1.55 0.90 -0.16", "S 0.00 0.00 -1.75", "W -3.15 3.64 0.00", "S -1.52 2.65 1.51", "S -1.59 2.80 -1.64", "W 0.00 3.66 -0.05", "S 1.52 2.65 1.51", "S 1.59 2.80 -1.64", "S 0.00 5.46 1.56", "W 3.15 3.64 0.00", "W -3.17 -1.83 -0.05", "S -1.54 -2.64 1.52", "S -1.63 -2.77 -1.63", "W 0.00 -1.79 -0.15", "S 1.54 -2.64 1.51", "S 1.63 -2.77 -1.63", "W -4.73 0.91 0.00", "S -3.05 -0.01 1.51", "S -3.22 -0.03 -1.64"], "landing_from_below": ["Ti -1.67 0.96 -3.08", "W 3.12 -1.80 -0.03", "W 1.50 1.00 -0.13", "S 3.03 0.04 1.49", "S 3.18 0.03 -1.60", "W 4.74 0.92 0.00", "W -1.42 0.81 -0.04", "S 0.06 -0.03 -1.74", "W -3.16 3.64 0.00", "S -1.48 2.65 1.51", "S -1.57 2.77 -1.60", "W 0.05 3.67 -0.04", "S 1.55 2.70 1.54", "S 1.63 2.80 -1.65", "S 0.01 5.46 1.56", "W 3.17 3.67 -0.01", "W -3.16 -1.88 -0.04", "S -1.56 -2.69 1.54", "S -1.61 -2.81 -1.64", "W -0.11 -1.80 -0.12", "S 1.48 -2.65 1.49", "S 1.56 -2.76 -1.60", "W -4.73 0.92 0.00", "S -3.04 -0.04 1.51", "S -3.18 -0.03 -1.59"], "top_of_the_path": ["Ti -0.26 1.02 0.71", "W 3.24 -1.82 -0.12", "W 1.96 0.91 -0.24", "S 3.31 -0.02 1.45", "S 3.42 -0.08 -1.80", "W 4.88 0.91 -0.10", "W -2.66 0.84 0.55", "S 0.13 0.09 -1.49", "W -3.23 3.67 0.04", "S -1.69 2.81 1.79", "S -1.55 2.44 -1.18", "W 0.03 3.70 0.08", "S 1.57 2.58 1.55", "S 1.62 2.84 -1.62", "S 0.01 5.51 1.62", "W 3.18 3.65 -0.01", "W -3.18 -1.82 0.13", "S -1.44 -2.74 1.56", "S -1.59 -2.67 -1.51", "W 0.07 -1.78 -0.05", "S 1.64 -2.64 1.50", "S 1.59 -2.72 -1.63", "W -5.02 1.02 -0.19", "S -2.89 -0.45 2.33", "S -3.29 -0.04 -1.50"]}, "run_times": ["relaxation with r²SCAN+rVV10 in our DFT code (3 atoms): 5 s on 8 vCPUs (AMD EPYC).", "starting structures, relaxed by the learned potential PET-MAD-S 1.6 (80 atoms): 53 s on 4 vCPUs (AMD EPYC).", "r²SCAN+rVV10 relaxations in our DFT code, with searches for lower electronic states, 26 runs (80 to 81 atoms): 63 to 542 s each on 16 vCPUs (AMD EPYC).", "a search for resting places and paths, by the learned potential PET-MAD-S 1.6 (81 atoms): 1,155 s on 8 vCPUs (AMD EPYC).", "r²SCAN+rVV10 climbing elastic band in our DFT code, with a search for lower electronic states at its top, 7 runs (81 atoms): 412 to 1,589 s each on 16 vCPUs (AMD EPYC).", "single points in our DFT code, with searches for lower electronic states, by r²SCAN+rVV10, rev-vdW-DF2, RPBE, 6 runs (1 to 81 atoms): 257 to 752 s each on 16 vCPUs (AMD EPYC, Intel Xeon 6975P-C).", "HSE06+rVV10 single point in our DFT code, started from r²SCAN+rVV10's, with searches for lower electronic states, 4 runs (80 to 81 atoms): 29 to 49 s each on one H200.", "single points in our DFT code, with searches for lower electronic states, by r²SCAN+rVV10 (80 atoms): 117 s on 16 vCPUs (AMD EPYC).", "HSE06+rVV10 single point in our DFT code, started from r²SCAN+rVV10's, with searches for lower electronic states (1 atoms): 19 s on one H100.", "r²SCAN+rVV10 single points of the free atom in our DFT code, from 2 starts of its spin, with searches for lower electronic states (1 atoms): 223 s on 8 vCPUs (Intel Xeon).", "rev-vdW-DF2 single points of the free atom in our DFT code, from 2 starts of its spin, with searches for lower electronic states (1 atoms): 129 s on 8 vCPUs (Intel Xeon).", "RPBE single points of the free atom in our DFT code, from 2 starts of its spin, with searches for lower electronic states (1 atoms): 143 s on 8 vCPUs (Intel Xeon).", "HSE06+rVV10 single points of the free atom in our DFT code, from 2 starts of its spin, with searches for lower electronic states (1 atoms): 151 s on 8 vCPUs (AMD EPYC).", "r²SCAN+rVV10 relaxation of the solid metal in our DFT code (2 atoms): 10 s on 8 vCPUs (AMD EPYC)."]}